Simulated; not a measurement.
{"formula": "Y3InTe6", "space_group": "Cmc2_1", "property": "electric field gradients and quadrupole couplings", "method": {"name": "r²SCAN+rVV10", "program": "dft", "known_error": "In our tests on 74 crystals, 83 quadrupole couplings of various elements lay typically 10% from the measured ones, and within 25% four times in five, though small ones can be far off."}, "notes": ["The gradients are for atoms at rest. Vzz is the tensor's principal value of largest size. A coupling is the size of eQVzz/h, for the isotope's tabulated quadrupole moment Q (Stone, IAEA, INDC(NDS)-0833, 2021). A site's number counts its element's sites in the structure's order.", "Spin–orbit coupling is left out, which can move the gradients at and beside In and Te. In our tests it moved some heavy elements' by next to nothing, and Bi's in Bi₂Se₃ by over half.", "The remaining notes are on the crystal's structure and ground state.", "Without spin–orbit coupling, a narrow gap in r²SCAN+rVV10 of a compound of Sb, Te, Hg or Tl can be too wide as well as too narrow.", "With spin–orbit coupling a gap in r²SCAN+rVV10 is usually too narrow, so it needn't be nearer the real one than the gap without."], "caution": "Some of these results are doubtful; see the notes after them.", "values": {"sites": {"Y1": {"Vzz_1e21_V_per_m2": -4.01, "asymmetry": 0.34}, "Y2": {"Vzz_1e21_V_per_m2": -5.01, "asymmetry": 0.28}, "In": {"Vzz_1e21_V_per_m2": -5.75, "asymmetry": 0.88, "Vzz_axis": "along c (towards a neighbouring Te)", "isotope": "115In", "quadrupole_coupling_size_MHz": 107, "highest_NQR_line_MHz": 16.7}, "Te1": {"Vzz_1e21_V_per_m2": 39.5, "asymmetry": 0.16}, "Te2": {"Vzz_1e21_V_per_m2": 18.0, "asymmetry": 0.11}, "Te3": {"Vzz_1e21_V_per_m2": 3.63, "asymmetry": 0.83}, "Te4": {"Vzz_1e21_V_per_m2": 26.8, "asymmetry": 0.41}}}, "structure": {"cell": {"a": 12.069, "b": 14.922, "c": 7.32}, "sites": [["Y", "4a", 0, 0.0923, 0], ["Y", "8b", 0.1825, 0.4037, 0.108], ["In", "4a", 0, 0.2935, 0.6355], ["Te", "4a", 0, 0.2769, 0.2596], ["Te", "4a", 0, 0.4655, 0.8019], ["Te", "8b", 0.1641, 0.0391, 0.3008], ["Te", "8b", 0.1759, 0.2262, 0.8424]], "relaxed_in": "r²SCAN+rVV10", "starting_structure": "a calculated one from the Alexandria database"}, "ground_state": {"method": "r²SCAN+rVV10", "program": "dft", "energy_above_hull_meV_per_atom": 50, "magnetic_order": "none"}, "notes_on_the_results": {"notes": ["By Löwdin's projections, In's p orbital along the axis of Vzz holds 0.63 electrons, and the two across it 0.57 each on average. These counts move charge from anions to cations, so they compare only between sites with like neighbours, and to about 0.03 electron. In our tests an imbalance of under 0.2 electron followed the gradient poorly.", "Where the asymmetry is near 1, Vzz's sign and axis say little.", "The remaining notes are on the crystal's structure and ground state.", "The ground state's band edges weren't searched for again with spin–orbit coupling, so its gap with that may be too wide."]}, "run_times": {"this_property": ["r²SCAN+rVV10 single point with electric field gradients (20 atoms, 54 k-points): 31 s on 16 vCPUs (AMD EPYC).", "r²SCAN+rVV10 single point (20 atoms, 54 k-points): 42 s on 16 vCPUs (AMD EPYC).", "Together these used 19 vCPU-minutes."]}}